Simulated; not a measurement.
{"formula": "Rb2Se2O7", "space_group": "C2/c", "property": "electronic permittivity and Born charges", "method": {"name": "HSE06 perturbation theory, with the ions held, on the structure from r²SCAN", "program": "dft", "known_error": "In our tests of HSE06 on 19 crystals without moments, the electronic permittivity was typically 2% from the measured one, and at worst 35% too low."}, "notes": ["The indices and the reflectance, at normal incidence, hold well below the gap and above the vibrations, and the polarisability is by Clausius and Mossotti's relation. A single permittivity is a mean over directions, and the single index and the reflectance follow from the mean electronic permittivity. The principal indices are listed lowest first, and the birefringence is their spread.", "Tensors have x along a and y in the plane of a and b, and a Born tensor is that of the atom at its site's listed position, with a row for each direction of the field. An element's sites are numbered in the structure's order.", "The structure's stability wasn't tested in HSE06.", "The remaining notes are on the crystal's structure and ground state.", "The gap in r²SCAN is typically 20 to 30% too narrow, by our tests."], "caution": "The crystal's structure or ground state is in some doubt; see the notes after the results.", "structure": {"cell": {"a": 13.161, "b": 7.807, "c": 7.807, "beta": 94.01}, "sites": [["Rb", "8f", 0.1453, 0.1457, 0.3601], ["Se", "8f", 0.1046, 0.3232, 0.8645], ["O", "4e", 0, 0.5656, 0.25], ["O", "8f", 0.0561, 0.2066, 0.0101], ["O", "8f", 0.1574, 0.2062, 0.7239], ["O", "8f", 0.1729, 0.4837, 0.9343]], "relaxed_in": "r²SCAN", "starting_structure": "a calculated one from the Materials Project"}, "values": {"electronic_permittivity": 2.41, "refractive_index": 1.55, "principal_refractive_indices": [1.533, 1.535, 1.586], "birefringence": 0.054, "reflectance_below_the_gap": 0.047, "electronic_polarisability_Å3_per_formula_unit": 15.3, "electronic_permittivity_tensor": [[2.47, 0, 0.07], [0, 2.35, 0], [0.07, 0, 2.4]], "born_charges_e": [{"site": "Rb", "mean": 1.32, "tensor": [[1.28, -0.07, -0.1], [-0.12, 1.37, 0.02], [-0.05, -0.05, 1.32]]}, {"site": "Se", "mean": 3.13, "tensor": [[3.47, -0.59, 0.43], [0.15, 2.74, 0.15], [0.33, -0.4, 3.18]]}, {"site": "O1", "mean": -1.62, "tensor": [[-2.4, 0, -1.14], [0, -0.91, 0], [-1.06, 0, -1.54]]}, {"site": "O2", "mean": -1.21, "tensor": [[-1.05, -0.05, 0.13], [-0.18, -1.12, 0.25], [0.27, 0.41, -1.46]]}, {"site": "O3", "mean": -1.22, "tensor": [[-1.23, 0.3, 0.33], [0.13, -1.17, -0.27], [0.2, -0.13, -1.26]]}, {"site": "O4", "mean": -1.21, "tensor": [[-1.27, -0.34, -0.21], [-0.34, -1.37, -0.22], [-0.22, -0.23, -1.01]]}]}, "ground_state": {"method": "r²SCAN", "program": "dft", "energy_above_hull_meV_per_atom": 0, "magnetic_order": "none"}, "notes_on_the_results": {"notes": ["The remaining notes are on the crystal's structure and ground state.", "Learned potentials relaxed some other structures of this formula and put them higher, and DFT didn't calculate them, so one may still be lower."]}, "run_times": {"this_property": ["HSE06 single point (22 atoms, 9 k-points): 13 s on 16 vCPUs (AMD EPYC).", "HSE06 DFPT permittivity and Born charges with their ground state (22 atoms, 9 k-points, further k-points of its own for the field's response): 73 s on 16 vCPUs (AMD EPYC).", "Together these used 23 vCPU-minutes."]}}